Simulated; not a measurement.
{"formula": "La5InSi2", "space_group": "I4/mcm", "property": "relaxed structure and formation energy", "method": {"name": "r²SCAN", "program": "dft", "known_error": "On alloys and other crystals with few anions or none in our tests, it missed measured formation enthalpies by 0.05 eV per atom and volumes by 1.5% on average. Its competing phases and elements may have used any of our builds. Put on one zero, their energies agreed within 0.13 meV per atom in nine of ten, but about one magnetic run in fifty ended in another state."}, "notes": ["A learned potential took the relaxation's first steps, and DFT finished it. No distortion of lower symmetry was looked for, except any that an order of spins or orbitals brings, so the crystal may be unstable against one.", "The hull is built from a list of measured and predicted phases of these elements, in the same method. Most of those were relaxed by a learned potential and then loosely by DFT, which in a few left the potential's cell as it was.", "The states at the Fermi level are averaged over about 0.1 eV.", "A label such as La1 counts that element's sites, in the structure's order.", "The formation energy is relative to double hcp La, tetragonal In and diamond Si.", "Our list of phases has no other structure of this formula, so none was compared."], "caution": "Some of these results are doubtful; see the notes after them.", "structure": {"cell": {"a": 8.13, "c": 14.809}, "sites": [["La", "4c", 0, 0, 0], ["La", "16l", 0.1775, 0.6775, 0.1396], ["In", "4a", 0, 0, 0.25], ["Si", "8h", 0.3875, 0.8875, 0]], "relaxed_in": "r²SCAN", "before_relaxation": {"source": "a calculated one from the Alexandria database", "space_group": "I4/mcm", "cell": {"a": 8.082, "c": 14.834}, "sites": [["La", "4c", 0, 0, 0], ["La", "16l", 0.1773, 0.6773, 0.1389], ["In", "4a", 0, 0, 0.25], ["Si", "8h", 0.3864, 0.8864, 0]]}}, "values": {"formation_energy_eV_per_atom": -0.64, "energy_above_hull_meV_per_atom": 0, "cohesive_energy_eV_per_atom": 4.56, "band_gap_eV": 0.0, "states_at_fermi_level_per_eV_per_atom": 0.84, "unenhanced_sommerfeld_coefficient_mJ_per_K2_per_mol_of_atoms": 1.99, "density_g_per_cm3": 5.87, "volume_Å3_per_atom": 30.59, "magnetic_order": "ferromagnetic", "kind_of_order_is_decided_in_this_method": false, "net_moment_μB_per_formula_unit": 0.16, "dimensions_of_bonding": 3, "is_polar": false, "nearest_neighbours_Å": {"Si–Si": 2.59, "La–Si": 3.18, "La–In": 3.41}, "neighbours": {"La1": "4 Si at 3.28 Å, 8 La at 3.64 Å and 2 In at 3.70 Å", "La2": "3 Si at 3.18 Å, 2 In at 3.41 Å and 9 La at 3.64 to 4.23 Å", "In": "10 La (8 at 3.41 and 2 at 3.70 Å)", "Si": "1 Si at 2.59 Å and 8 La (6 at 3.18 and 2 at 3.28 Å)"}, "lowest_mixture_of_other_formulas": [{"formula": "La3InSi", "space_group": "Fmm2", "share_of_atoms": 0.5, "formation_energy_eV_per_atom": -0.649, "structure_is_by_analogy": true}, {"formula": "La5Si3", "space_group": "I4/mcm", "share_of_atoms": 0.4, "formation_energy_eV_per_atom": -0.676, "structure_is_from": "the Materials Project"}, {"formula": "La3In", "space_group": "P6_3/mmc", "share_of_atoms": 0.1, "formation_energy_eV_per_atom": -0.392, "structure_is_by_analogy": true}], "energy_above_that_mixture_meV_per_atom": -6}, "notes_on_the_results": {"notes": ["A rougher run with slight opposed spins ended close enough in energy to parallel spins that those may not be the lowest, so the kind of order isn't decided.", "The La₃In in the mixture lies 6 meV per atom below a measured form, which is in space group Pm-3m (COD 1538828).", "The relaxed crystal is itself among the listed phases, one from Alexandria.", "DFT often gives a metal weak moments that the real one lacks, so this one's may not be real."]}, "run_times": {"relaxation_and_ground_state": ["The learned potential PET-MAD, first guess at the structure, which DFT may not use (16 atoms): 13 s on 4 vCPUs (AMD EPYC).", "r²SCAN single point, 3 runs (16 atoms): from 16 s (5×5×5 k-mesh, light settings) to 44 s (3×3×3 k-mesh, spin-polarised) on 4 vCPUs (AMD EPYC), summing to 78 s.", "r²SCAN single point, 13 runs: from 8 s (16 atoms, 200 k-points) to 3.9 min (32 atoms, 64 k-points, spin-polarised, light settings) on 16 vCPUs, summing to 11 min.", "r²SCAN relaxation, 3 runs (16 atoms, 75 k-points): from 11 s (6 steps) to 41 s (spin-polarised, 5 steps) on 16 vCPUs (AMD EPYC), summing to 66 s.", "r²SCAN single point with band energies (16 atoms, 200 k-points, bands at 61 k-points, spin-polarised): 54 s on 16 vCPUs (AMD EPYC).", "Together these used 3.7 vCPU-hours."]}}